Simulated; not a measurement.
{"formula": "Ba5V5O14", "space_group": "C2/m", "property": "a calculation that gave no result", "of": {"calculation": "a fit to the energies of spin orders", "settings": {"transition": "Curie"}}, "method": {"name": "a fit to the energies of spin orders, for the crystal as relaxed in r²SCAN+U (U = 1 eV on V)", "program": "The DFT code for the ground state"}, "notes": ["The remaining notes are on the crystal's structure and ground state.", "In our tests on oxides, the gap in r²SCAN with a U missed measured ones by 0.5 eV on average, and was about as often too wide as too narrow.", "r²SCAN+U can choose the wrong magnetic order, or give one to a crystal that really has none.", "With a U, an order of the d orbitals can distort a crystal far more than it really does."], "caution": "The crystal's structure or ground state is in some doubt; see the notes after the results.", "structure": {"cell": {"a": 10.06, "b": 5.773, "c": 12.056, "beta": 90.17}, "sites": [["Ba", "2a", 0, 0, 0], ["Ba", "4i", 0.3331, 0, 0.5701], ["Ba", "4i", 0.3337, 0, 0.2395], ["V", "2c", 0, 0, 0.5], ["V", "4i", 0.0019, 0, 0.2873], ["V", "4i", 0.3324, 0, 0.8689], ["O", "4i", 0.1545, 0, 0.3963], ["O", "4i", 0.1696, 0, 0.816], ["O", "4i", 0.3332, 0, 0.009], ["O", "8j", 0.0761, 0.2268, 0.6016], ["O", "8j", 0.0861, 0.2554, 0.1839]], "relaxed_in": "r²SCAN+U (U = 1 eV on V)", "starting_structure": "a calculated one from the Materials Project"}, "ground_state": {"method": "r²SCAN+U", "program": "dft", "energy_above_hull_meV_per_atom": 3, "magnetic_order": "ferromagnetic", "kind_of_order_is_decided_in_this_method": false}, "notes_on_the_results": {"notes": ["The calculation in r²SCAN+U (U = 1 eV on V) gave no ordering temperature. The couplings were to be fitted to the energies of collinear orders. 13 runs were made, in cells of up to 48 atoms, of which 9 are left out, for moments that changed their sizes or directions. The k-meshes have 36 to 50 points. That leaves too few to fix the couplings, so there are no values. Spins that turn over or change size with their order don't follow a Heisenberg model.", "The remaining notes are on the crystal's structure and ground state.", "The crystal's structure is within 0.1 Å of space group P-3m1.", "The crystal's relaxation began in space group P-3m1 with 24 atoms in the primitive cell, and didn't keep that symmetry.", "The lowest calculated mixture of competing phases rests on the fitted energy of V, with which that metal's compounds are usually off by 0.1 eV for each of its atoms, and seldom by over 0.3. Alloys and other metal-rich compounds of V are left out in r²SCAN+U, and one of them might lower the mixture.", "The magnetic order is undecided, since the lowest states are too close to rank with confidence."]}, "run_times": {"this_calculation": ["r²SCAN+U single point, 13 runs (spin-polarised): from 22 s (24 atoms, 50 k-points) to 1.7 min (48 atoms, 36 k-points) on 16 vCPUs, summing to 10 min."]}}